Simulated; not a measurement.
{"formula": "Ca5Pd2Ge", "space_group": "I4/mcm", "property": "orbital make-up of the electronic states", "method": {"name": "r²SCAN, with Löwdin's projections of the states", "program": "our DFT code", "known_error": "In our tests on 61 crystals, our DFT code and VASP agreed within 0.05 eV on a centre and 1 point on a share nine times in ten, but another choice of orbitals often changes a share by 10 to 60% of itself, and typically moves a centre by 0.1 eV, or by 0.3 for an early metal's d and 0.7 for a metal's p."}, "notes": ["Our DFT code projects the states on free atoms' orbitals, made orthogonal by Löwdin's method, and our own script averages over energy, so counts and shares are approximate.", "A shell's centre is the mean energy of the middle 80% of its filled states, over all its element's atoms, and its marks are the means around their 10% and 90% points. Its count includes its share of the bonds, so a formally empty shell has one too.", "Energies are from the Fermi level, and states are counted down to −12 eV, or −17 for Ge 4s and Ge 4p. A shell may have gaps between its marks, so its centre is a mean and needn't be a level. Weight in a distant band can pull a mark far out, and the centre too.", "Densities of states are of both spins, and are converged to about 5%, except beside narrow peaks and in dips. Those at the Fermi level are averaged over about 0.1 eV, so beside a steep edge they take in its tail.", "The rest of the states lies in shells that aren't named, such as most elements' outer s, or in no orbital, as between the atoms. Most metals' empty p shells aren't projected on, so their neighbours' counts and shares take in part of that weight.", "The empty d shell of Ca is projected on for the shares, and not for the counts.", "The d shell of Ca is wide enough to take in part of the neighbours' states, so its weight at the Fermi level can be too high."], "caution": "The crystal's structure or ground state is in some doubt; see the notes after the results.", "values": {"filled_shells": {"Pd 4d": {"electrons_per_atom": 9.7, "centre_eV": -3.07, "lower_mark_eV": -3.7, "upper_mark_eV": -2.3}, "Ge 4s": {"electrons_per_atom": 1.8, "centre_eV": -8.01, "lower_mark_eV": -8.1, "upper_mark_eV": -5.7}, "Ge 4p": {"electrons_per_atom": 4.3, "centre_eV": -1.65, "lower_mark_eV": -2.9, "upper_mark_eV": -0.9}}, "states_at_the_fermi_level_per_eV_per_atom": 0.51, "mean_states_per_eV_per_atom_in_ranges_from_the_fermi_level": {"−1.5 to 0 eV": 0.46, "−0.3 to 0 eV": 0.43, "0 to 0.3 eV": 0.54, "0 to 1.5 eV": 0.72}, "shares_at_the_fermi_level_percent": {"Ca 3d": 46, "Ge 4p": 13, "Pd 4d": 4, "Ge 4s": 1, "the rest": 36}, "states_at_the_fermi_level_per_eV_per_atom_of_its_element": {"Ca 3d": 0.38, "Pd 4d": 0.085, "Ge 4s": 0.027, "Ge 4p": 0.52}}, "structure": {"cell": {"a": 7.719, "c": 14.225}, "sites": [["Ca", "4c", 0, 0, 0], ["Ca", "16l", 0.1724, 0.6724, 0.142], ["Pd", "8h", 0.3766, 0.8766, 0], ["Ge", "4a", 0, 0, 0.25]], "relaxed_in": "r²SCAN", "starting_structure": "a calculated one from the Alexandria database"}, "ground_state": {"method": "r²SCAN", "program": "our DFT code", "energy_above_hull_meV_per_atom": 29, "magnetic_order": "ferromagnetic", "kind_of_order_is_decided_in_this_method": false}, "notes_on_the_results": {"notes": ["Within 1.5 eV of the Fermi level the density of states, per eV and atom and averaged over about 0.1 eV, is highest (0.98) at −1.15 eV. It stays above half of that from −1.73 to −0.98 eV, which reaches beyond those 1.5 eV. Within 1.5 eV of the Fermi level it is lowest (0.099) at −0.75 eV.", "The remaining notes are on the crystal's structure and ground state.", "The magnetic order is undecided, since the lowest states are too close to rank with confidence. DFT often gives a metal weak moments that the real one lacks, so this one's may not be real."]}, "run_times": {"this_property": ["Our DFT code, r²SCAN single point with density of states, 2 runs (16 atoms, 6×6×6 k-mesh, 10×10×10 k-mesh for the density of states, spin-polarised): 1.7 to 2.4 min each on 16 vCPUs (AMD EPYC).", "Of these, the runs added for the analysis of the shells (methods run: r²SCAN) used 27 vCPU-minutes.", "Of these, the runs added for the analysis of the Fermi level (methods run: r²SCAN) used 38 vCPU-minutes.", "A calculation may also rest on runs that weren't added for it."]}}